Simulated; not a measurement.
{"formula": "La5Si2Bi", "space_group": "I4/mcm", "property": "Bader charges", "method": {"name": "r²SCAN, with Bader's analysis of the density", "program": "our DFT code", "known_error": "In our tests on over 100 crystals, our DFT code's and VASP's mean charges of an element differed by 0.01 e in the median, and by about 0.3 e at most, in perchlorates, where our DFT code's match a calculation with all the electrons."}, "notes": ["Sites are numbered by element in the order of the structure's list, and are given only where an element's atoms differ by 0.05 e or more.", "A Bader charge is not an oxidation state: in a salt it's usually smaller, and in an alloy it also counts how the atoms share the space.", "Our own script averages the atoms' charges, and gives any maximum of the density on a bond between two like atoms of a non-metal or metalloid to those atoms.", "Electrons between the atoms, as in an electride, count as an atom's unless the density has a maximum there.", "The values leave out spin–orbit coupling.", "The remaining notes are on the crystal's structure and ground state.", "r²SCAN can give a metal moments that are too large, or that the real one lacks, and can choose the wrong order."], "caution": "The crystal's structure or ground state is in some doubt; see the notes after the results.", "values": {"mean_charges_e": {"La": 1.04, "Si": -1.7, "Bi": -1.82}, "charges_of_unlike_sites_e": {"La1": 0.92, "La2": 1.08}, "mean_basin_volumes_Å3": {"La": 28.4, "Si": 30.3, "Bi": 44.9}}, "structure": {"cell": {"a": 8.139, "c": 14.941}, "sites": [["La", "4c", 0, 0, 0], ["La", "16l", 0.1723, 0.6723, 0.1362], ["Si", "8h", 0.3854, 0.8854, 0], ["Bi", "4a", 0, 0, 0.25]], "relaxed_in": "r²SCAN", "starting_structure": "a calculated one from the Alexandria database"}, "ground_state": {"method": "r²SCAN", "program": "our DFT code", "energy_above_hull_meV_per_atom": 16, "magnetic_order": "ferromagnetic"}, "notes_on_the_results": {"notes": ["The remaining notes are on the crystal's structure and ground state.", "Started from a learned potential's guess instead, DFT relaxes the crystal into another form, with space group I4/mcm and 31.46 Å³ per atom, which is 10 meV per atom lower.", "Another structure of this formula, one from Alexandria in space group I4/mcm too but with its atoms arranged differently, lies 10 meV per atom below the crystal.", "Spin–orbit coupling takes the ground state's density of states at the Fermi level from 0.67 to 0.95 per eV per atom. So large a change may come from a sharp peak, and is then unreliable."]}, "run_times": {"this_property": ["Our DFT code, r²SCAN single point with Bader charges (16 atoms, 200 k-points, spin-polarised): 50 s on 16 vCPUs (AMD EPYC)."]}}